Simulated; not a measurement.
{"formula": "CaNi5", "space_group": "P6/mmm", "property": "magnetic moments under pressure", "method": {"name": "r²SCAN, from cells of slightly less and more volume with the shape and atoms relaxed, at 0 K", "program": "dft", "known_error": "In our tests of r²SCAN on three strongly magnetic metals, the net moment's fall with pressure was within 12% of the measured one in two of them, but three times too small in YFe₂, and in 29 crystals whose d ln m/d ln V was 1 or more, another meta-GGA found no magnetic order in half, and typically differed by a factor of two in the rest."}, "notes": ["The remaining notes are on the crystal's structure and ground state.", "r²SCAN can give a metal moments that are too large, or that the real one lacks, and can choose the wrong order."], "values": {"log_moment_slope_with_log_volume": 0.98, "hydrostatic_bulk_modulus_GPa": 137}, "structure": {"cell": {"a": 4.885, "c": 3.887}, "sites": [["Ca", "1a", 0, 0, 0], ["Ni", "2c", "1/3", "2/3", 0], ["Ni", "3g", 0.5, 0, 0.5]], "relaxed_in": "r²SCAN", "starting_structure": "a calculated one from the Materials Project"}, "ground_state": {"method": "r²SCAN", "program": "dft", "energy_above_hull_meV_per_atom": 1, "magnetic_order": "ferromagnetic"}, "notes_on_the_results": {"notes": ["With 2% less and more volume (steps of 0.02 in ln V), and the shape and atoms relaxed, in the same magnetic order, the pressure changes by +2.87 and −2.61 GPa, which is a bulk modulus of 137 GPa. Each 1% of volume changes a by 0.39% and c by 0.21%.", "The integral of the spin density's size, which is 0.59 μB per atom, changes by −1.93% when squeezed and by +2.00% when stretched, so d ln m/d ln V is 0.98. The net moment changes by −0.043 and +0.045 μB per formula unit."]}, "run_times": {"this_property": ["r²SCAN relaxation in a fixed cell, 5 runs (6 atoms, 1,300 k-points, spin-polarised, 1 step): 7 to 9 s each on 16 vCPUs (AMD EPYC), summing to 40 s."]}}